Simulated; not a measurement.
{"formula": "ZnSnAs2", "space_group": "I-42d", "property": "sound speeds, the Debye temperature, and rough estimates of the thermal conductivity", "method": {"name": "Christoffel's equation for sound, starting from the crystal as relaxed in vdW-DF2", "program": "VASP 6.6.1", "run_in": "vdW-DF2", "by_quantity": ["Debye temperature, longitudinal speed of sound, transverse speed of sound: vdW-DF2, from the elastic constants"], "in_general": "The elastic constants, from strained cells in the ground state's own method, give the speeds and the Debye temperature. Cahill's model gives the conductivity of a glass, and Slack's formula a rough one for the crystal, with no scattering calculated and the anharmonicity guessed from Poisson's ratio. In our test on 51 measured crystals, with r²SCAN's elastic constants, Slack's was typically off by a factor of 2.6, either way. The ground state's own program gives the stresses. Our own scripts fit the elastic constants to them, and apply the published formulas."}, "structure": {"cell": {"a": 6.123, "c": 12.307}, "sites": [["Zn", "4a", 0, 0, 0], ["Sn", "4b", 0, 0, 0.5], ["As", "8d", 0.2272, 0.25, 0.125]], "relaxed_in": "vdW-DF2", "starting_structure": "a measured one from the Crystallography Open Database"}, "values": {"longitudinal_sound_speed_of_a_polycrystal_in_km/s": 3.93, "shear_sound_speed_of_a_polycrystal_in_km/s": 2.29, "Debye_mean_of_the_sound_speeds_in_km/s": 2.52, "highest_sound_speed_in_any_direction_in_km/s": 4.19, "lowest_sound_speed_in_any_direction_in_km/s": 1.87, "acoustic_impedance_of_a_polycrystal_in_MRayl": 18.9, "Debye_temperature_from_the_elastic_constants_in_K": 244, "least_lattice_thermal_conductivity_at_300_K_by_Cahill's_model_in_W/(m_K)": 0.48, "lattice_thermal_conductivity_at_300_K_by_Slack's_formula_in_W/(m_K)": null}, "notes_on_the_results": {"notes": ["Sound, from the elastic constants by VASP's vdW-DF2: in a polycrystal 3.93 km/s lengthwise and 2.29 in shear, from a bulk modulus of 40.8 GPa, a shear modulus of 25.2 GPa and a density of 4.81 g/cm³. Its acoustic impedance is 18.9 MRayl.", "The three waves' speeds in km/s are 3.62, 2.61 and 2.60 along a; 3.67, 2.61 and 2.61 along c. Over all directions they range from 1.87 to 4.19.", "Debye temperature: 244 K, from a mean speed of 2.52 km/s, which is over the single crystal's directions and weights the slowest waves most.", "Cahill's model gives 0.48 W/(m K) at 300 K for the conductivity that its lattice would have as a glass, which is roughly the least that it could have.", "In vdW-DF2 it is a metal, whose electrons carry and scatter heat, so Slack's estimate is left out."]}, "run_times": {"this_calculation": ["The learned potential PET-OMat, finite-difference Hessian to precondition DFT's relaxation, 4 runs (8 atoms): 7 to 8 s each on 4 vCPUs (Intel Xeon), summing to 30 s.", "VASP, vdW-DF2 relaxation in a fixed cell for the elastic constants, 4 runs (8 atoms, 11×11×11 k-mesh, 3 steps): 15 to 33 min each on 16 vCPUs, summing to 95 min.", "Together these used 25 vCPU-hours."]}}